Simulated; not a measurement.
{"material": "amorphous SiO₂/largely crystalline HfO₂ with an oxide layer of 75% Sc and 25% La", "family": "dipole layers between amorphous silica and largely crystalline hafnia", "design": {"dopant": "La", "codopant": "Sc", "share": 75}, "added_cations_1e14_per_cm2": {"La": 1.81, "Sc": 5.44}, "method": "Learned potentials made this structure. NEP89 quenched the two films, and PET-MAD relaxed them, and then, with every mass set to 25 u, melted the middle of the stack at 5000 K, held it at 3200 K for 4.5 ps, cooled it to 1400 K in 9 ps and then to 100 K, and relaxed it. r²SCAN at 500 eV (PAW, Γ point, dipole correction) then relaxed it for up to 12 steps, towards 0.12 eV/Å. Atoms tagged 0 stayed where the potentials put them, and those tagged 2 moved as one body. The undoped stacks' and crystalline oxides' values were calculated beforehand in the DFT code, with the same PAW files. A threshold shift is the vacuum step of a blank, which is the same stack with a layer of HfO₂, less this stack's.", "check_against_measurements": "This method missed its check: for six elements, differences between mean shifts were 0.32 V off, where 0.25 was allowed and predicting no change gives 0.44. That supports a large change's direction, and not its size. The other quantities are unchecked. Measured with Sc alone, in other stacks: −0.05 V for a whole film of its oxide, with fixed charge taken out (Adachi et al., ECS Transactions 11(4), 157, 2007).", "limits": "There is no silicon channel, gate metal or fixed charge, and the layer was put at the interface by hand. The potentials have no explicit long-range electrostatics. PET-MAD's energies favour large dipoles more than r²SCAN's do, so it probably exaggerates differences between layers. The slab's free faces can set its gap. The melt's height is fixed by an assumed volume for each oxide, which the added thickness mostly repeats.", "note": "This is one small glass. Its step scatters from glass to glass by 0.6 to 1.2 V, depending on the layer, so only the mean of many is a prediction. A state's shares are as the DFT code divides it among the atoms, and another division would give other shares.", "zero_of_the_shifts": "The blank only adds HfO₂ to HfO₂, which should shift nothing, yet its vacuum step lies 0.26 ± 0.05 V from that of the stack with no layer, for an unknown cause. So the zero of these shifts is unsure by about that much, and those from the blank were mostly more negative than the measured ones.", "threshold_shift_of_all_cells_V": {"mean": -0.344, "standard_error": 0.061, "cells": 128, "mean_from_the_stack_with_no_layer": -0.079}, "r2SCAN": {"vacuum_step_hafnia_less_silica_eV": -1.333, "slab_gap_eV": 4.287, "highest_filled_state_shares": {"Si": 0.0, "O": 0.95, "Hf": 0.03, "Sc": 0.01, "La": 0.01}, "lowest_empty_state_shares": {"Si": 0.0, "O": 0.4, "Hf": 0.57, "Sc": 0.03, "La": 0.0}, "threshold_shift_V": -0.086, "largest_force_left_eV_per_angstrom": 0.088, "dopants": {"La": {"effective_coordination_number": 4.66, "oxygen_bond_angstrom": 2.384, "share_of_its_oxygens_on_Si": 0.43, "share_of_its_oxygens_on_Hf": 0.71}, "Sc": {"effective_coordination_number": 4.38, "oxygen_bond_angstrom": 2.033, "share_of_its_oxygens_on_Si": 0.29, "share_of_its_oxygens_on_Hf": 0.75}}, "Si_O_Si_bridges": 41, "oxygens_on_one_Si": 14, "O_O_bonds": 0}, "structure_from_the_learned_potentials": {"cell_angstrom": [10.5, 10.5, 29.0], "elements": "Si O O Si Si Si Si O O Si Si O Si O O O O O O Si O O Si O O O O Si O Si O Si O O O O O O Si O O O Si O Si O Si Si O Si O Si Si O O Si O O O O O O O Si O Si O O O O O O O O O Hf Hf Hf O O O Hf O Hf O Hf O Hf Hf Hf O O O Hf O O Hf Hf O O Hf Hf O O O Hf O O Hf O O Hf O O O O O Hf Hf O O Hf O O Hf O O Hf Hf O O O O O O O O O O O Hf O O O O O O Sc La Sc O O O O O Sc Sc O La O Sc Sc O O", "tags": "00011000001101010111011001100101111101110100111110001101111001001010101012121222221222212211211211212121112211121121212211221222211121121121112211111111111111111111", "positions_angstrom": [[0.76, 0.581, 5.917], [4.452, 4.374, 8.083], [8.65, 3.185, 6.806], [5.9, 2.776, 17.208], [9.56, 3.568, 10.425], [4.683, 7.5, 6.616], [5.706, 1.906, 6.01], [0.191, 9.733, 6.624], [2.17, 0.05, 5.264], [8.631, 1.666, 6.217], [8.218, 7.614, 10.638], [1.821, 8.357, 9.666], [9.533, 9.768, 7.766], [6.973, 3.157, 18.312], [4.379, 6.017, 6.004], [8.043, 3.055, 10.819], [1.183, 1.844, 6.842], [4.139, 7.353, 10.608], [0.006, 2.24, 10.522], [7.691, 1.835, 11.832], [5.341, 3.475, 5.745], [5.689, 9.98, 9.186], [5.162, 7.16, 14.893], [3.704, 10.429, 7.52], [3.813, 7.754, 7.972], [4.904, 9.536, 11.733], [10.009, 4.597, 11.618], [9.352, 4.511, 7.41], [2.787, 3.875, 6.106], [0.038, 1.095, 11.722], [4.206, 8.718, 5.626], [6.975, 1.74, 14.679], [10.294, 10.021, 9.133], [9.686, 3.572, 18.39], [4.365, 8.141, 15.952], [6.456, 1.003, 11.134], [7.197, 1.58, 5.467], [7.407, 8.988, 10.97], [3.218, 4.362, 9.203], [2.265, 6.598, 14.727], [8.646, 0.603, 7.459], [3.65, 4.045, 10.726], [1.56, 3.396, 7.054], [2.054, 3.38, 8.599], [3.074, 7.366, 9.354], [5.085, 5.573, 15.206], [9.268, 5.704, 12.678], [4.092, 8.166, 12.034], [9.816, 7.921, 10.485], [7.62, 7.162, 7.765], [9.89, 1.242, 5.224], [4.726, 0.668, 8.55], [6.121, 9.926, 10.738], [0.693, 10.128, 11.409], [8.622, 8.436, 7.762], [0.464, 9.045, 10.222], [7.439, 6.928, 9.367], [3.993, 1.391, 9.753], [2.95, 9.986, 14.673], [9.582, 4.357, 9.006], [0.354, 4.46, 6.775], [8.151, 6.565, 11.846], [4.675, 0.869, 5.29], [4.265, 4.461, 6.459], [0.098, 6.473, 13.135], [3.661, 10.243, 5.894], [2.51, 5.849, 9.263], [8.454, 5.859, 7.181], [8.412, 4.978, 13.827], [5.608, 1.663, 7.626], [6.951, 2.406, 13.158], [6.298, 7.531, 6.878], [6.048, 6.825, 18.08], [6.608, 1.591, 23.774], [5.58, 8.679, 19.986], [5.169, 1.59, 22.248], [8.396, 2.884, 19.673], [10.425, 5.086, 22.244], [6.282, 10.339, 21.961], [9.052, 5.084, 23.712], [3.756, 6.846, 21.769], [10.42, 1.59, 22.245], [0.936, 1.181, 15.765], [5.167, 8.591, 22.254], [3.754, 10.343, 21.766], [7.755, 10.338, 23.346], [9.014, 3.33, 21.761], [7.572, 7.918, 17.025], [7.758, 6.838, 23.346], [7.758, 3.335, 23.344], [0.767, 10.468, 18.327], [6.483, 3.058, 15.67], [3.796, 8.595, 23.726], [2.323, 1.753, 14.264], [8.43, 1.304, 15.08], [9.008, 6.84, 21.762], [1.996, 10.123, 19.847], [0.99, 3.291, 19.445], [1.356, 8.59, 23.773], [3.333, 6.456, 18.152], [2.505, 6.84, 23.351], [4.217, 3.485, 19.638], [6.291, 3.338, 21.953], [2.465, 1.745, 19.568], [6.059, 9.323, 17.445], [6.873, 6.574, 19.871], [1.041, 3.338, 21.953], [6.613, 5.086, 23.774], [1.757, 8.443, 14.209], [4.57, 3.622, 17.626], [8.941, 0.868, 12.066], [2.507, 3.338, 23.347], [4.801, 7.439, 13.31], [5.657, 1.194, 17.393], [1.034, 6.84, 21.96], [7.909, 0.692, 19.317], [1.032, 10.341, 21.96], [1.822, 6.549, 19.577], [2.503, 10.341, 23.35], [9.048, 8.59, 23.716], [8.927, 9.407, 17.087], [6.057, 0.121, 19.139], [3.798, 1.59, 23.722], [3.763, 3.336, 21.765], [4.548, 10.365, 15.998], [6.283, 6.841, 21.962], [1.361, 5.087, 23.773], [10.419, 8.591, 22.246], [5.174, 5.087, 22.249], [2.582, 4.603, 19.769], [1.654, 3.261, 17.574], [2.217, 3.777, 14.359], [9.004, 10.341, 21.759], [5.303, 5.086, 20.176], [5.187, 1.669, 20.11], [6.608, 8.589, 23.776], [3.539, 1.635, 15.967], [8.379, 7.678, 18.98], [1.355, 1.593, 23.775], [0.207, 5.166, 20.17], [4.383, 8.102, 18.242], [5.925, 0.524, 14.747], [3.801, 5.089, 23.718], [9.048, 1.585, 23.719], [0.349, 8.731, 20.165], [0.002, 9.134, 14.525], [6.777, 7.409, 15.15], [7.21, 5.232, 15.299], [1.988, 5.288, 12.74], [9.478, 5.639, 18.422], [0.783, 1.669, 12.984], [10.227, 1.8, 20.174], [8.343, 6.002, 16.749], [2.87, 8.353, 19.717], [0.747, 6.405, 17.964], [2.095, 1.33, 17.349], [9.834, 0.068, 15.639], [3.55, 10.085, 17.969], [2.767, 4.988, 16.372], [3.701, 1.787, 12.854], [9.469, 9.719, 19.032], [4.573, 2.329, 11.332], [2.51, 8.173, 12.368], [8.002, 5.0, 19.812]]}, "structure_after_r2SCAN": {"cell_angstrom": [10.5, 10.5, 29.0], "elements": "Si O O Si Si Si Si O O Si Si O Si O O O O O O Si O O Si O O O O Si O Si O Si O O O O O O Si O O O Si O Si O Si Si O Si O Si Si O O Si O O O O O O O Si O Si O O O O O O O O O Hf Hf Hf O O O Hf O Hf O Hf O Hf Hf Hf O O O Hf O O Hf Hf O O Hf Hf O O O Hf O O Hf O O Hf O O O O O Hf Hf O O Hf O O Hf O O Hf Hf O O O O O O O O O O O Hf O O O O O O Sc La Sc O O O O O Sc Sc O La O Sc Sc O O", "tags": "00011000001101010111011001100101111101110100111110001101111001001010101012121222221222212211211211212121112211121121212211221222211121121121112211111111111111111111", "positions_angstrom": [[0.76, 0.581, 5.917], [4.452, 4.374, 8.083], [8.65, 3.185, 6.806], [6.014, 2.828, 17.176], [9.587, 3.574, 10.423], [4.683, 7.5, 6.616], [5.706, 1.906, 6.01], [0.191, 9.733, 6.624], [2.17, 0.05, 5.264], [8.631, 1.666, 6.217], [8.236, 7.61, 10.623], [1.83, 8.356, 9.66], [9.533, 9.768, 7.766], [7.113, 3.219, 18.254], [4.379, 6.017, 6.004], [8.07, 3.06, 10.791], [1.183, 1.844, 6.842], [4.148, 7.344, 10.606], [0.048, 2.257, 10.529], [7.723, 1.845, 11.804], [5.341, 3.475, 5.745], [5.711, 9.988, 9.161], [5.254, 7.209, 14.869], [3.704, 10.429, 7.52], [3.813, 7.754, 7.972], [4.945, 9.547, 11.702], [10.037, 4.612, 11.605], [9.352, 4.511, 7.41], [2.787, 3.875, 6.106], [0.07, 1.099, 11.717], [4.206, 8.718, 5.626], [7.049, 1.807, 14.648], [10.293, 10.028, 9.127], [9.814, 3.652, 18.386], [4.456, 8.188, 15.922], [6.495, 1.007, 11.109], [7.197, 1.58, 5.467], [7.445, 9.001, 10.934], [3.217, 4.365, 9.196], [2.326, 6.634, 14.711], [8.646, 0.603, 7.459], [3.656, 4.05, 10.717], [1.56, 3.396, 7.054], [2.054, 3.38, 8.599], [3.08, 7.364, 9.355], [5.172, 5.626, 15.196], [9.327, 5.736, 12.658], [4.14, 8.182, 12.018], [9.831, 7.908, 10.438], [7.62, 7.162, 7.765], [9.89, 1.242, 5.224], [4.726, 0.668, 8.55], [6.158, 9.935, 10.707], [0.703, 10.126, 11.392], [8.622, 8.436, 7.762], [0.47, 9.048, 10.207], [7.44, 6.92, 9.364], [4.008, 1.389, 9.757], [3.017, 10.028, 14.67], [9.582, 4.357, 9.006], [0.354, 4.46, 6.775], [8.176, 6.57, 11.843], [4.675, 0.869, 5.29], [4.265, 4.461, 6.459], [0.152, 6.539, 13.067], [3.661, 10.243, 5.894], [2.512, 5.851, 9.25], [8.454, 5.859, 7.181], [8.527, 5.006, 13.844], [5.608, 1.663, 7.626], [6.997, 2.449, 13.122], [6.298, 7.531, 6.878], [6.175, 6.891, 18.057], [6.753, 1.657, 23.749], [5.715, 8.74, 19.966], [5.315, 1.656, 22.223], [8.516, 2.954, 19.638], [10.571, 5.152, 22.219], [6.428, 10.405, 21.936], [9.198, 5.15, 23.687], [3.902, 6.912, 21.743], [10.565, 1.656, 22.22], [1.026, 1.25, 15.774], [5.313, 8.658, 22.228], [3.9, 10.409, 21.74], [7.901, 10.405, 23.321], [9.16, 3.396, 21.735], [7.685, 7.99, 16.995], [7.903, 6.904, 23.321], [7.904, 3.401, 23.319], [0.895, 10.526, 18.313], [6.552, 3.114, 15.63], [3.942, 8.661, 23.701], [2.379, 1.793, 14.252], [8.513, 1.408, 15.057], [9.153, 6.906, 21.736], [2.12, 10.182, 19.835], [1.115, 3.357, 19.433], [1.501, 8.656, 23.748], [3.464, 6.511, 18.148], [2.651, 6.906, 23.325], [4.346, 3.552, 19.619], [6.436, 3.404, 21.928], [2.584, 1.8, 19.566], [6.17, 9.374, 17.416], [6.995, 6.645, 19.846], [1.187, 3.404, 21.928], [6.759, 5.152, 23.748], [1.828, 8.488, 14.213], [4.688, 3.661, 17.608], [8.97, 0.879, 12.05], [2.652, 3.404, 23.322], [4.88, 7.468, 13.285], [5.772, 1.247, 17.36], [1.18, 6.906, 21.935], [8.024, 0.751, 19.286], [1.178, 10.407, 21.934], [1.956, 6.614, 19.568], [2.648, 10.407, 23.325], [9.194, 8.656, 23.691], [9.032, 9.49, 17.052], [6.177, 0.188, 19.099], [3.944, 1.656, 23.697], [3.909, 3.402, 21.739], [4.642, 10.418, 15.965], [6.428, 6.907, 21.937], [1.507, 5.153, 23.748], [10.565, 8.657, 22.221], [5.32, 5.153, 22.224], [2.708, 4.661, 19.757], [1.782, 3.32, 17.574], [2.292, 3.809, 14.344], [9.15, 10.407, 21.734], [5.443, 5.141, 20.154], [5.341, 1.746, 20.084], [6.754, 8.655, 23.751], [3.637, 1.68, 15.931], [8.509, 7.744, 18.944], [1.501, 1.659, 23.749], [0.336, 5.245, 20.148], [4.499, 8.164, 18.231], [6.02, 0.573, 14.716], [3.947, 5.155, 23.693], [9.194, 1.651, 23.694], [0.474, 8.801, 20.145], [0.083, 9.198, 14.51], [6.867, 7.462, 15.13], [7.308, 5.298, 15.301], [2.048, 5.322, 12.731], [9.602, 5.72, 18.394], [0.828, 1.647, 12.985], [10.347, 1.863, 20.15], [8.459, 6.076, 16.727], [2.997, 8.416, 19.706], [0.875, 6.497, 17.959], [2.215, 1.386, 17.339], [9.92, 0.15, 15.592], [3.678, 10.151, 17.95], [2.89, 5.046, 16.357], [3.762, 1.809, 12.846], [9.601, 9.791, 18.985], [4.612, 2.345, 11.319], [2.568, 8.226, 12.37], [8.125, 5.069, 19.781]]}, "run_times": ["melt and quench of 2 cells with the learned potential PET-MAD, 64 runs (164 atoms): 1,986 to 5,424 s each on 4 vCPUs (AMD EPYC, Intel Xeon).", "r²SCAN relaxation, 128 runs (164 atoms): 110 to 802 s each on 16 vCPUs (AMD EPYC, Intel Xeon).", "HSE06 single point, 4 runs (164 atoms): 373 to 626 s each on 16 vCPUs (AMD EPYC, Intel Xeon)."]}